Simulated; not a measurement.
{"formula": "Zr3Co2Ru", "space_group": "Cmmm", "property": "orbital make-up of the electronic states", "method": {"name": "r²SCAN, with Löwdin's projections of the states", "program": "our DFT code", "known_error": "In our tests on 61 crystals, our DFT code and VASP agreed within 0.05 eV on a centre and 1 point on a share nine times in ten, but another choice of orbitals often changes a share by 10 to 60% of itself, and typically moves a centre by 0.1 eV, or by 0.3 for an early metal's d and 0.7 for a metal's p."}, "notes": ["Our DFT code projects the states on free atoms' orbitals, made orthogonal by Löwdin's method, and our own script averages over energy, so counts and shares are approximate.", "A shell's centre is the mean energy of the middle 80% of its filled states, over all its element's atoms, and its marks are the means around their 10% and 90% points. Its count includes its share of the bonds, so a formally empty shell has one too.", "Energies are from the Fermi level, and states are counted down to −12 eV, or −17 for Zr 4d. A shell may have gaps between its marks, so its centre is a mean and needn't be a level. Weight in a distant band can pull a mark far out, and the centre too.", "Densities of states are of both spins, and are converged to about 5%, except beside narrow peaks and in dips. Those at the Fermi level are averaged over about 0.1 eV, so beside a steep edge they take in its tail.", "The rest of the states lies in shells that aren't named, such as most elements' outer s, or in no orbital, as between the atoms. Most metals' empty p shells aren't projected on, so their neighbours' counts and shares take in part of that weight.", "The remaining notes are on the crystal's structure and ground state.", "r²SCAN puts the magnetic metals Cr, Fe and Co too low in energy beside many of their compounds, so one that has been made can seem unstable, most of all where that element is among its competing phases.", "r²SCAN can give a metal moments that are too large, or that the real one lacks, and can choose the wrong order."], "structure": {"cell": {"a": 4.573, "b": 13.736, "c": 3.215}, "sites": [["Zr", "2a", 0, 0, 0], ["Zr", "4i", 0, 0.3315, 0], ["Co", "4j", 0, 0.1661, 0.5], ["Ru", "2c", 0.5, 0, 0.5]], "relaxed_in": "r²SCAN", "starting_structure": "a calculated one from the Alexandria database"}, "values": {"filled_shells": {"Zr 4d": {"electrons_per_atom": 3.1, "centre_eV": -2.48, "lower_mark_eV": -4.2, "upper_mark_eV": -0.6}, "Co 3d": {"electrons_per_atom": 7.8, "centre_eV": -2.38, "lower_mark_eV": -3.7, "upper_mark_eV": -1.2}, "Ru 4d": {"electrons_per_atom": 7.4, "centre_eV": -2.7, "lower_mark_eV": -4.0, "upper_mark_eV": -1.5}}, "states_at_the_fermi_level_per_eV_per_atom": 0.51, "mean_states_per_eV_per_atom_in_ranges_from_the_fermi_level": {"−1.5 to 0 eV": 0.79, "−0.3 to 0 eV": 0.5, "0 to 0.3 eV": 0.53, "0 to 1.5 eV": 0.87}, "shares_at_the_fermi_level_percent": {"Zr 4d": 59, "Co 3d": 15, "Ru 4d": 7, "the rest": 20}, "states_at_the_fermi_level_per_eV_per_atom_of_its_element": {"Zr 4d": 0.6, "Co 3d": 0.22, "Ru 4d": 0.2}}, "ground_state": {"method": "r²SCAN", "program": "our DFT code", "energy_above_hull_meV_per_atom": 8, "magnetic_order": "ferromagnetic"}, "notes_on_the_results": {"notes": ["Within 1.5 eV of the Fermi level the density of states, per eV and atom and averaged over about 0.1 eV, is highest (1.85) at the upper end of that range. Within 1.5 eV of the Fermi level it is lowest (0.44) at +0.70 eV."]}, "run_times": {"this_property": ["Our DFT code, r²SCAN single point with density of states (6 atoms, 704 k-points, 4,500-point k-mesh for the density of states, spin-polarised): 26 s on 16 vCPUs (AMD EPYC)."]}}